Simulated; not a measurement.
{"formula": "Ca6N2Te3", "space_group": "I4/mmm", "property": "orbital make-up of the electronic states", "method": {"name": "r²SCAN+rVV10, with Löwdin's projections of the states", "program": "our DFT code", "known_error": "In our tests on 61 crystals, our DFT code and VASP agreed within 0.05 eV on a centre and 1 point on a share nine times in ten, but another choice of orbitals often changes a share by 10 to 60% of itself, and typically moves a centre by 0.1 eV, or by 0.3 for an early metal's d and 0.7 for a metal's p."}, "notes": ["Our DFT code projects the states on free atoms' orbitals, made orthogonal by Löwdin's method, and our own script averages over energy, so counts and shares are approximate.", "A shell's centre is the mean energy of the middle 80% of its filled states, over all its element's atoms, and its marks are the means around their 10% and 90% points. Its count includes its share of the bonds, so a formally empty shell has one too.", "What a shell has below the lowest energy that is counted, as in the 2s bands of N, O and F, is left out, so its count can be short.", "Energies are from the valence-band top, and states are counted down to −12 eV, or −17 for Te 5s. A shell may have gaps between its marks, so its centre is a mean and needn't be a level. Weight in a distant band can pull a mark far out, and the centre too.", "The shares of the highest filled and the lowest empty state are means over any states that are degenerate with them. Those within 0.3 eV can differ, since a flatter band nearby can outweigh that state.", "The rest of the states lies in shells that aren't named, such as most elements' outer s, or in no orbital, as between the atoms. Most metals' empty p shells aren't projected on, so their neighbours' counts and shares take in part of that weight.", "The empty d shell of Ca is projected on for the shares, and not for the counts.", "The d shell of Ca is wide enough to take in part of the neighbours' states, so its weight in the filled states can be too high.", "These states are calculated without spin–orbit coupling, which would split Te 5p.", "The remaining notes are on the crystal's structure and ground state.", "The gap in r²SCAN+rVV10 is typically 20 to 30% too narrow, by our tests."], "values": {"filled_shells": {"N 2p": {"electrons_per_atom": 4.9, "centre_eV": -0.76, "lower_mark_eV": -1.7, "upper_mark_eV": -0.3}, "Te 5s": {"electrons_per_atom": 1.8, "centre_eV": -11.02, "lower_mark_eV": -11.2, "upper_mark_eV": -10.9}, "Te 5p": {"electrons_per_atom": 5.3, "centre_eV": -2.66, "lower_mark_eV": -3.5, "upper_mark_eV": -1.8}}, "shares_within_0.3_eV_of_the_valence_band_top_percent": {"N 2p": 72, "Ca 3d": 12, "Te 5p": 10, "the rest": 6}, "shares_within_0.3_eV_of_the_conduction_band_bottom_percent": {"Ca 3d": 81, "Te 5p": 4, "N 2p": 1, "Te 5s": 1, "the rest": 13}, "shares_of_the_highest_filled_state_percent": {"N 2p": 69, "Te 5p": 19, "Ca 3d": 8, "the rest": 3}, "shares_of_the_lowest_empty_state_percent": {"Ca 3d": 83, "Te 5p": 4, "Te 5s": 1, "N 2p": 1, "the rest": 11}}, "structure": {"cell": {"a": 4.718, "c": 25.267}, "sites": [["Ca", "4e", 0, 0, 0.3098], ["Ca", "8g", 0, 0.5, 0.086], ["N", "4e", 0, 0, 0.3971], ["Te", "2a", 0, 0, 0], ["Te", "4e", 0, 0, 0.1815]], "relaxed_in": "r²SCAN+rVV10", "starting_structure": "a calculated one from the Alexandria database"}, "ground_state": {"method": "r²SCAN+rVV10", "program": "our DFT code", "energy_above_hull_meV_per_atom": 58, "magnetic_order": "none"}, "notes_on_the_results": {"notes": ["The remaining notes are on the crystal's structure and ground state.", "The crystal lies 58 meV per atom above another structure of this formula, one from the Materials Project in space group R-3c."]}, "run_times": {"this_property": ["Our DFT code, r²SCAN+rVV10 single point with density of states, 2 runs (11 atoms, 6×6×6 k-mesh, 12×12×12 k-mesh for the density of states): 25 to 26 s each on 16 vCPUs (AMD EPYC).", "Of these, the runs added for the analysis of the shells (methods run: r²SCAN+rVV10) used 6.7 vCPU-minutes.", "Of these, the runs added for the analysis of the band edges (methods run: r²SCAN+rVV10) used 6.9 vCPU-minutes.", "A calculation may also rest on runs that weren't added for it."]}}